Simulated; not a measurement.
{"material": "AlN with Ca on 16.7% of the cation sites and Sn on 16.7% of the cation sites, stress-free", "wanted": "its permittivity, stiffness and piezoelectric constants", "series": ["AlN with 8 Ca on cation sites and 8 X on cation sites, in a cell of 48 formula units, stress-free: the element X changes", "AlN with 8 X on cation sites and 8 Sn on cation sites, in a cell of 48 formula units, stress-free: the element X changes", "AlN with n Ca on cation sites and n Sn on cation sites, in a cell of 48 formula units, stress-free: the number n changes"], "method": "Plane-wave PAW DFT in our DFT code, at 0 K, in a neutral periodic cell of 48 formula units, Al32Ca8Sn8N48, with a smooth cutoff centred at 570 eV (510 in HSE06). Structures were searched with the learned potential PET-MAD, and relaxed on the forces of r²SCAN+rVV10. The cations are in one fixed quasi-random arrangement. The cell's a and c are relaxed, and it keeps its hexagonal shape. Values in r²SCAN, PBEsol, LDA and HSE06 are each relaxed again in that functional, on its own lattice. Gaps are between the last filled and the first empty level on four k-points that include Γ, after a search for lower electronic states. Optical permittivities and Born charges are by perturbation theory, on k-points that our DFT code refines. The ions' harmonic response, the stiffness and the Berry phases are by finite differences on the k-point (¼, ¼, ¼), and in HSE06 on those four points.", "definitions": "Permittivities are relative and at fixed strain, stiffnesses are at fixed field, and piezoelectric constants are the proper ones. All are those of one domain, with no part from moving walls, hopping defects or a change of phase. Axis 3 is c, from a cation to the anion that it bonds along c, and the tensors are averaged about it. d33f = e33/C33 and e31f = e31 − e33·C13/C33 are a clamped film's, kt² = e33²/(e33² + ε₀·ε33·C33), and the sound speed is the longitudinal one at open circuit. The effective polar frequency is that at which one vibration with all the Born charges' strength would give the ions' part of the permittivity. The shifts are means along axis 3, for a field or a strain along it, and linearity is tested only there. Coordinations are Hoppe's effective ones.", "known_errors": ["Mean errors of r²SCAN+rVV10 against measurements at room temperature, with marks that were set beforehand: undoped wurtzites' stiffness, 5% on 15 values (mark 10%); undoped wurtzites' piezoelectric constants, 17% on 6 values (mark 20%); undoped wurtzites' static permittivity, 8% on 5 values (mark 15%); AlScN's stiffness, 5% on 14 values (mark 10%) and 8% on 6 changes with doping (mark 50%); AlScN's piezoelectric constants e, 10% on 11 values (mark 20%) and 22% on 2 changes with doping (mark 50%); AlScN's piezoelectric constants d, 13% on 7 values (mark 30%); d33 in wurtzite alloys other than AlScN, 57% on 4 values (mark 30%), which misses; their gain in d33, 37% on 6 changes with doping (mark 50%); AlN alloys' coupling, 36% on 7 values (mark 30%) and 65% on 2 changes with doping (mark 50%), which misses; AlN alloys' sound speed, 6% on 5 values (mark 7%) and 20% on 3 changes with doping (mark 50%); AlN alloys' static permittivity, 19% on 8 values (mark 20%); wurtzites' optical permittivity, 12% on 11 values (mark 10%) and 37% on 5 changes with doping (mark 50%), which misses.", "For AlN and its alloys alone, the sizes were off by these amounts: static permittivity −35 to +15% (9 values); constants e −13 to +24% (14 values); constants d −22 to +28% (9 values); coupling −4 to +94% (7 values); stiffness −16 to +14% (19 values); optical permittivity −6 to −3% (3 values).", "Most alloys' measured values are films' or resonators', and laboratories differ by up to about half, so that error may not all be the method's. Strained films, GaN's piezoelectric constants and hosts other than AlN, GaN and ZnO weren't checked against measurements.", "Against denser k-meshes, in three alloys, the semilocal permittivities, stiffnesses and e33 moved by 0.2% at most, and the shears' e by under 2%.", "In 8 polar cells VASP, along our DFT code's patterns of shifts, differed on average by 12.6% in the ions' part of ε33, 1.2% in e33 and 0.3% in C33.", "In 12 nitride alloys, the standard deviation between two or three quasi-random arrangements was 0 to 8% in e33, 1 to 12% in d33f and 0 to 5% in ε33."], "phases": {"wurtzite": {"static_permittivity_33": {"r²SCAN+rVV10": 11.15, "r²SCAN": 11.24, "PBEsol": 11.97, "LDA": 11.6, "HSE06": 11.01}, "static_permittivity_11": {"r²SCAN+rVV10": 9.48, "r²SCAN": 9.51, "PBEsol": 10.17, "LDA": 9.92, "HSE06": 9.25}, "optical_permittivity_33": {"r²SCAN+rVV10": 5.12, "r²SCAN": 5.1, "PBEsol": 5.69, "LDA": 5.55, "HSE06": 4.84}, "optical_permittivity_11": {"r²SCAN+rVV10": 4.95, "r²SCAN": 4.93, "PBEsol": 5.46, "LDA": 5.34, "HSE06": 4.7}, "e33_C_per_m2": {"r²SCAN+rVV10": 1.39, "r²SCAN": 1.33, "PBEsol": 1.43, "LDA": 1.52, "HSE06": 1.35}, "e31_C_per_m2": {"r²SCAN+rVV10": -0.65, "r²SCAN": -0.62, "PBEsol": -0.66, "LDA": -0.69, "HSE06": -0.63}, "e15_C_per_m2": {"r²SCAN+rVV10": -0.38, "r²SCAN": -0.36, "PBEsol": -0.4, "LDA": -0.42, "HSE06": -0.37}, "d33_pm_per_V": {"r²SCAN+rVV10": 8.1, "r²SCAN": 7.7, "PBEsol": 9.1, "LDA": 9.3, "HSE06": 7.8}, "d31_pm_per_V": {"r²SCAN+rVV10": -3.7, "r²SCAN": -3.5, "PBEsol": -4.1, "LDA": -4.2, "HSE06": -3.5}, "d15_pm_per_V": {"r²SCAN+rVV10": -4.8, "r²SCAN": -4.5, "PBEsol": -5.4, "LDA": -5.5, "HSE06": -4.5}, "d33f_pm_per_V": {"r²SCAN+rVV10": 5.24, "r²SCAN": 5.02, "PBEsol": 5.78, "LDA": 5.83, "HSE06": 5.08}, "e31f_C_per_m2": {"r²SCAN+rVV10": -1.19, "r²SCAN": -1.13, "PBEsol": -1.24, "LDA": -1.32, "HSE06": -1.15}, "thickness_coupling_kt2_percent": {"r²SCAN+rVV10": 6.9, "r²SCAN": 6.3, "PBEsol": 7.2, "LDA": 7.9, "HSE06": 6.6}, "C33_GPa": {"r²SCAN+rVV10": 266, "r²SCAN": 264, "PBEsol": 248, "LDA": 260, "HSE06": 266}, "C11_GPa": {"r²SCAN+rVV10": 283, "r²SCAN": 282, "PBEsol": 265, "LDA": 278, "HSE06": 285}, "C12_GPa": {"r²SCAN+rVV10": 121, "r²SCAN": 118, "PBEsol": 116, "LDA": 123, "HSE06": 119}, "C13_GPa": {"r²SCAN+rVV10": 103, "r²SCAN": 100, "PBEsol": 100, "LDA": 107, "HSE06": 102}, "C44_GPa": {"r²SCAN+rVV10": 80, "r²SCAN": 81, "PBEsol": 74, "LDA": 77, "HSE06": 82}, "sound_speed_along_c_km_per_s": {"r²SCAN+rVV10": 8.44, "r²SCAN": 8.42, "PBEsol": 8.18, "LDA": 8.31, "HSE06": 8.43}, "gap_eV": {"r²SCAN+rVV10": 1.39, "r²SCAN": 1.39, "PBEsol": 0.98, "LDA": 1.12, "HSE06": 2.22}, "lattice_constants_A": {"r²SCAN+rVV10": [3.275, 5.222], "r²SCAN": [3.28, 5.233], "PBEsol": [3.281, 5.228], "LDA": [3.253, 5.182], "HSE06": [3.276, 5.221]}, "what_explains_them_in_r²SCAN+rVV10": {"c_over_a": 1.594, "mean_u": 0.3833, "least_and_most_buckling_of_a_column_A": [0.26, 0.79], "volume_per_cation_site_A3": 24.25, "density_g_per_cm3": 4.002, "by_element": {"Al": {"coordination": 3.9, "bond_A": 1.908, "bader_charge_e": 2.49, "born_charge_11_33_e": [2.59, 2.67], "shift_against_N_pm_per_MV_per_cm": 0.24, "shift_against_N_pm_per_percent_of_strain": 0.65}, "Ca": {"coordination": 4.0, "bond_A": 2.269, "bader_charge_e": 1.44, "born_charge_11_33_e": [2.14, 2.2], "shift_against_N_pm_per_MV_per_cm": 0.34, "shift_against_N_pm_per_percent_of_strain": 2.23}, "Sn": {"coordination": 4.0, "bond_A": 2.061, "bader_charge_e": 1.99, "born_charge_11_33_e": [3.2, 3.43], "shift_against_N_pm_per_MV_per_cm": 0.4, "shift_against_N_pm_per_percent_of_strain": 1.44}, "N": {"coordination": 3.5, "bond_A": 1.945, "bader_charge_e": -2.23, "born_charge_11_33_e": [-2.62, -2.72]}}, "largest_shear_stress_that_the_held_shape_leaves_GPa": 1.0, "effective_polar_frequency_11_33_per_cm": [557, 502], "ions'_part_of_the_permittivity_33": {"linear": 6.03, "between fields of ±1 MV/cm": 6.03}, "with_the_ions_clamped": {"e33_C_per_m2": -0.47, "C33_GPa": 383}, "ions'_part_of_e33_C_per_m2": {"linear": 1.86, "between strains of ±0.5%": 1.86}}}}, "changes": {"from": "AlN, stress-free", "the wurtzite phase's static permittivity along c": {"r²SCAN+rVV10": 2.0, "r²SCAN": 2.07, "PBEsol": 2.18, "LDA": 2.07, "HSE06": 1.86, "methods_agree_on_the_sign": "yes"}, "the wurtzite phase's e33, in C/m²": {"r²SCAN+rVV10": -0.12, "r²SCAN": -0.13, "PBEsol": -0.16, "LDA": -0.12, "HSE06": -0.18, "methods_agree_on_the_sign": "yes"}, "the wurtzite phase's d33 with its plane clamped, in pm/V": {"r²SCAN+rVV10": 1.32, "r²SCAN": 1.21, "PBEsol": 1.3, "LDA": 1.4, "HSE06": 1.06, "methods_agree_on_the_sign": "yes"}, "the wurtzite phase's thickness coupling kt², in %": {"r²SCAN+rVV10": 0.1, "r²SCAN": -0.1, "PBEsol": -0.4, "LDA": 0.0, "HSE06": -0.5, "methods_agree_on_the_sign": "too close to tell"}, "the wurtzite phase's C33, in GPa": {"r²SCAN+rVV10": -118, "r²SCAN": -120, "PBEsol": -106, "LDA": -111, "HSE06": -115, "methods_agree_on_the_sign": "yes"}}, "r²SCAN+rVV10_structure_of_the_wurtzite_phase": {"cell_A": [[9.825, 0.0, 0.0], [0.0, 11.345, 0.0], [0.0, 0.0, 10.444]], "fractional_positions": {"Al": "0.9948 0.0098 0.9951; 0.1658 0.2411 0.0017; 0.0021 0.1559 0.2471; 0.9939 0.0069 0.5017; 0.1543 0.2566 0.5031; 0.9950 0.1704 0.7468; 0.1563 0.4133 0.7453; 0.9900 0.6746 0.2634; 0.1596 0.9281 0.2549; 0.9921 0.4993 0.5159; 0.9883 0.6663 0.7435; 0.1568 0.9188 0.7486; 0.3280 0.1640 0.2595; 0.5053 0.4114 0.2554; 0.5078 0.2496 0.4940; 0.3353 0.4954 0.0135; 0.5058 0.7383 0.9947; 0.5130 0.9235 0.2628; 0.5200 0.7532 0.5039; 0.5115 0.9027 0.7423; 0.8354 0.2473 0.9885; 0.6707 0.1588 0.2591; 0.6746 0.9979 0.5022; 0.8338 0.2439 0.5049; 0.6706 0.1660 0.7354; 0.8330 0.4130 0.7433; 0.6603 0.4962 0.9967; 0.8352 0.9245 0.2629; 0.6759 0.5003 0.5088; 0.8302 0.7566 0.5115; 0.6739 0.6641 0.7452; 0.8402 0.9264 0.7435", "Ca": "0.1629 0.4040 0.2455; 0.3431 0.9907 0.9970; 0.3416 0.0017 0.4890; 0.3286 0.1576 0.7310; 0.5076 0.4127 0.7503; 0.3399 0.6869 0.7618; 0.6649 0.0045 0.9900; 0.8180 0.7635 0.9854", "Sn": "0.9957 0.4961 0.9919; 0.1544 0.7568 0.0012; 0.1566 0.7573 0.5050; 0.5003 0.2516 0.0061; 0.3377 0.6715 0.2364; 0.3304 0.4924 0.5050; 0.8335 0.4079 0.2549; 0.6755 0.6701 0.2540", "N": "0.9952 0.9981 0.1871; 0.1640 0.2166 0.1807; 0.9953 0.1685 0.4336; 0.1446 0.4205 0.4570; 0.0038 0.0104 0.6826; 0.1353 0.2618 0.6819; 0.0008 0.1741 0.9358; 0.1749 0.4099 0.9501; 0.9806 0.5227 0.1891; 0.1510 0.7580 0.2054; 0.9848 0.6589 0.4463; 0.1365 0.9196 0.4302; 0.9935 0.5009 0.6998; 0.1332 0.7596 0.6958; 0.0047 0.6598 0.9226; 0.1428 0.9206 0.9328; 0.3388 0.9955 0.2313; 0.5063 0.2461 0.2096; 0.3270 0.2047 0.4367; 0.5182 0.4195 0.4395; 0.3336 0.9556 0.7049; 0.5227 0.2353 0.6647; 0.3275 0.1813 0.9451; 0.4957 0.4253 0.9684; 0.3557 0.4967 0.1980; 0.5114 0.7643 0.1830; 0.3444 0.6756 0.4430; 0.5352 0.9013 0.4364; 0.3084 0.4968 0.6959; 0.5344 0.7492 0.6743; 0.3314 0.6604 0.9916; 0.5119 0.8775 0.9179; 0.6728 0.0017 0.2123; 0.8348 0.2381 0.1808; 0.6745 0.1659 0.4386; 0.8342 0.4119 0.4524; 0.6728 0.0007 0.6870; 0.8343 0.2500 0.6871; 0.6734 0.1930 0.9186; 0.8214 0.4104 0.9362; 0.6625 0.4943 0.1867; 0.8438 0.7642 0.2097; 0.6753 0.6605 0.4492; 0.8379 0.9181 0.4495; 0.6966 0.5101 0.6815; 0.8335 0.7549 0.6953; 0.6430 0.6427 0.9279; 0.8545 0.9408 0.9160"}}, "run_times": ["one phase's search with PET-MAD, and its r²SCAN+rVV10 relaxations in our DFT code, 2 runs (96 atoms): 257 to 337 s each on 8 vCPUs (Intel Xeon).", "r²SCAN+rVV10 relaxations and responses to fields and strains, for 1 phase, in our DFT code (96 atoms): 2,801 s on 16 vCPUs (Intel Xeon).", "the phases relaxed again in r²SCAN, in our DFT code, with steps from PET-MAD (96 atoms): 72 s on 8 vCPUs (Intel Xeon).", "r²SCAN relaxations and responses to fields and strains, for 1 phase, in our DFT code (96 atoms): 2,019 s on 16 vCPUs (Intel Xeon).", "the phases relaxed again in PBEsol, in our DFT code, with steps from PET-MAD (96 atoms): 76 s on 8 vCPUs (Intel Xeon).", "PBEsol relaxations and responses to fields and strains, for 1 phase, in our DFT code (96 atoms): 4,783 s on 16 vCPUs (Intel Xeon).", "the phases relaxed again in LDA, in our DFT code, with steps from PET-MAD (96 atoms): 77 s on 8 vCPUs (Intel Xeon).", "LDA relaxations and responses to fields and strains, for 1 phase, in our DFT code (96 atoms): 1,444 s on 16 vCPUs (Intel Xeon).", "HSE06 relaxations and responses to fields and strains, for 1 phase, in our DFT code (96 atoms): 7,445 s on 16 vCPUs (Intel Xeon)."]}